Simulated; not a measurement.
{"material": "Cmce Ga(111) on P-6m2 LiPd(10-11)", "family": "joints between two conductors", "design": {"substrate": "LiPd", "film": "Ga", "fit": 1}, "method": "One abrupt interface between two stoichiometric slabs in vacuum, at 0 K, with the film strained to the substrate. Indices are on the axes of each space group's standard setting. Each crystal was relaxed beforehand in r²SCAN+rVV10 in VASP. The learned potential PET-MAD ranked its faces and endings, and with D3 chose the arrangement, and but for magnetic metals and some other magnets set the film's thinning and inner displacements and each slab's far face, which DFT holds as they are. r²SCAN+rVV10 in our DFT code (PAW, 480 eV, dipole correction) relaxed up to 6 Å on each side of the interface, and the same atoms of each slab alone, for up to three pairs of endings. The values are those of the pair with the highest work of separation less the cost of its two cuts, which is the potential's less what the bare slabs gain in DFT.", "check_against_measurements": {"summary": "The works were compared with published values for 30 pairs. The 6 pairs of solid elements, whose values rest on estimated surface energies, were 0.27 J/m² off (root mean square), but the 24 of a metal on a carbide, nitride or boride, mostly measured as liquid drops and then raised by 28% (the median by which the solid metals' calculated surface energies exceed their liquids' measured surface tensions), were 1.3 J/m² too high on average, and their differences hardly beat predicting none (1.15 against 1.26 J/m²). The work functions of 41 faces, nearly all of elements, were 0.31 eV off, and 0.11 eV too low on average. Works between other compounds, and the distance, are unchecked. About a fifth of the library was added after this comparison: most of its magnets, ordered alloys and semimetals, every crystal of over 24 atoms, and those with Pr, Nd or a noble gas.", "properties": {"work of separation": {"bar": "missed, with an error in a change of 1.18 J/m², against a bar of 0.45 and 1.44 for predicting no change", "least_change_taken_as_resolved": "1.45 J/m²"}, "contact potential": {"bar": "missed, with an error in a change of 0.41 eV, against a bar of 0.30 and 0.82 for predicting no change", "least_change_taken_as_resolved": "0.45 eV"}}}, "warnings": ["Nothing tests how far the two crystals would react in time, or whether this interface could be grown. Other faces, endings or oxygen contents can give very different values."], "caution": "Some of these results are doubtful; see the notes after them.", "substrate": {"formula": "LiPd", "space_group": "P-6m2", "lattice_lengths_A": [2.76, 2.76, 4.127], "face": "(10-11)", "cells_in_the_ending": 1, "outer_planes_before_relaxing": "Li, Pd at 0.3 Å, Li at 2.1 Å, Pd at 2.4 Å", "on_the_relaxed_bare_face": "each element's outermost atom lies at a depth of 0.0 Å for Li and 0.6 Å for Pd", "bare_work_function_eV": 3.68}, "film": {"formula": "Ga", "space_group": "Cmce", "lattice_lengths_A": [4.465, 7.564, 4.483], "face": "(111)", "cells_in_the_ending": 1, "outer_planes_before_relaxing": "Ga, Ga at 0.5 Å, Ga at 0.9 Å, Ga at 1.4 Å", "note": "The lattice lengths are the unstrained crystal's, and the bare levels the strained film's.", "bare_work_function_eV": 4.27}, "fit": "3 cells of Ga(111) on 6 of LiPd(10-11), with [11-2] along [01-1-1], in 79.0 Å² and 120 atoms; the film is strained by +1.0% and +0.5% in the plane and −0.4% along its normal", "values": {"work_of_separation_J_per_m2": 2.23, "shortest_distance_across_A": 2.45, "contact_potential_eV": 0.59}, "standard_errors": {}, "definitions": {"work_of_separation_J_per_m2": "The energy to part the interface into two relaxed slabs, with the film still strained.", "shortest_distance_across_A": "The shortest distance between an atom of the substrate and one of the film.", "contact_potential_eV": "The film's work function less the substrate's, on the bare faces that join."}, "search": ["the learned potential PET-MAD, with D3's dispersion, relaxed 32 placings, and has a work of separation of 2.41 J/m² for this one", "LiPd ends, before relaxing and in one cell of its face, in Li, Pd at 0.3 Å, Li at 2.1 Å, Pd at 2.4 Å", "Ga ends, before relaxing and in one cell of its face, in Ga, Ga at 0.5 Å, Ga at 0.9 Å, Ga at 1.4 Å"], "other_endings": [], "bonding": "shortest distance across 2.45 Å (Ga–Pd, the film's atom first); contacts within 1.17 times their covalent radii and 0.7 Å of both atoms' shortest: Ga–Pd 15.2 per nm² at 2.45–2.95 Å, Ga–Li 20.3 per nm² at 2.60–2.83 Å", "structure": {"cell_A": [[-4.14, 4.77, 0.0], [-8.281, -9.539, 0.0], [0.0, 0.0, 35.84]], "symbols": "Pd Li Pd Li Pd Li Pd Li Pd Li Pd Li Pd Li Pd Li Pd Li Pd Li Pd Li Pd Li Pd Li Pd Li Pd Li Pd Li Pd Li Pd Li Pd Li Pd Li Pd Li Pd Li Pd Li Pd Li Pd Li Pd Li Pd Li Pd Li Pd Li Pd Li Pd Li Pd Li Pd Li Pd Li Pd Li Pd Li Ga Ga Ga Ga Ga Ga Ga Ga Ga Ga Ga Ga Ga Ga Ga Ga Ga Ga Ga Ga Ga Ga Ga Ga Ga Ga Ga Ga Ga Ga Ga Ga Ga Ga Ga Ga Ga Ga Ga Ga Ga Ga Ga Ga Ga Ga Ga Ga", "substrate_atoms": 72, "positions_from_the_learned_potential_A": [[-8.27, -3.91, 7.02], [-8.28, -1.38, 7.02], [-9.66, -2.65, 8.99], [-5.52, -4.89, 9.26], [-8.28, -1.44, 11.04], [-9.66, -3.63, 11.34], [-5.51, -4.97, 13.08], [-8.27, -2.4, 13.4], [-9.65, -3.77, 15.12], [-5.49, -5.93, 15.45], [-8.27, -2.52, 17.23], [-9.46, -4.74, 17.54], [-5.51, -3.91, 7.02], [-5.52, -1.38, 7.02], [-6.9, -2.65, 8.99], [-6.9, -0.12, 9.26], [-5.52, -1.44, 11.04], [-6.9, -3.63, 11.34], [-6.9, -0.22, 13.09], [-5.51, -2.4, 13.43], [-6.89, -3.74, 15.13], [-6.91, -1.16, 15.5], [-5.48, -2.52, 17.19], [-6.81, -4.71, 17.48], [-6.89, 0.86, 7.02], [-2.76, -1.38, 7.02], [-4.14, -2.65, 8.99], [-4.14, -0.12, 9.26], [-2.76, -1.44, 11.04], [-4.14, -3.63, 11.34], [-4.15, -0.22, 13.07], [-2.77, -2.42, 13.42], [-4.13, -3.77, 15.19], [-4.13, -1.17, 15.45], [-2.77, -2.55, 17.34], [-4.15, -4.71, 17.88], [-4.13, 0.86, 7.02], [-4.14, 3.39, 7.02], [-5.52, 2.12, 8.99], [-1.38, -0.12, 9.26], [-4.14, 3.33, 11.04], [-5.52, 1.14, 11.34], [-1.39, -0.23, 13.06], [-4.16, 2.37, 13.42], [-5.53, 0.99, 15.16], [-1.4, -1.16, 15.48], [-4.14, 2.27, 17.13], [-5.57, 0.07, 17.66], [-1.37, 0.86, 7.02], [-9.66, -6.15, 7.02], [-2.76, 2.12, 8.99], [-11.04, -4.89, 9.26], [-9.66, -6.21, 11.04], [-2.76, 1.14, 11.34], [-11.04, -4.99, 13.06], [-9.66, -7.18, 13.38], [-2.76, 1.0, 15.1], [-11.02, -5.94, 15.43], [-9.64, -7.38, 17.18], [-2.85, 0.09, 17.51], [-11.03, -3.91, 7.02], [-6.9, -6.15, 7.02], [-8.28, -7.42, 8.99], [-8.28, -4.89, 9.26], [-6.9, -6.21, 11.04], [-8.28, -8.4, 11.34], [-8.28, -4.97, 13.06], [-6.88, -7.17, 13.4], [-8.29, -8.54, 15.08], [-8.26, -5.94, 15.37], [-6.92, -7.27, 17.07], [-12.26, -4.63, 17.51], [-3.15, -0.84, 28.82], [-7.29, 0.24, 28.63], [-5.6, 2.11, 28.5], [-5.31, -1.26, 27.76], [-6.23, 0.73, 26.17], [-1.9, -1.42, 25.93], [-4.28, -0.97, 25.33], [-4.14, 1.72, 24.89], [-5.02, -2.54, 23.33], [-4.76, 0.09, 22.8], [-7.19, 0.62, 22.57], [-3.01, -1.58, 21.72], [-4.12, 0.9, 20.1], [-4.21, -1.62, 19.25], [-5.42, 3.29, 19.08], [-6.73, 1.18, 19.94], [-7.29, -2.43, 28.82], [-7.29, -6.12, 28.63], [-5.6, -4.25, 28.5], [-9.45, -2.85, 27.76], [-6.23, -5.63, 26.17], [-6.04, -3.01, 25.93], [-8.42, -2.56, 25.33], [-4.14, -4.64, 24.89], [-9.12, -4.13, 23.35], [-8.97, -1.51, 22.92], [-7.22, -5.76, 22.53], [-6.98, -3.06, 21.9], [-8.11, -0.86, 20.59], [-7.59, -4.92, 20.02], [-6.74, -2.55, 19.28], [-9.87, -1.89, 19.12], [-11.43, -4.02, 28.82], [-3.15, 1.83, 28.63], [-9.74, -5.84, 28.5], [-1.17, 0.33, 27.76], [-2.09, 2.32, 26.17], [-10.18, -4.6, 25.93], [-8.42, -8.92, 25.33], [-8.28, -6.23, 24.89], [-1.02, -1.09, 23.27], [-9.04, -7.92, 22.93], [-3.13, 2.09, 22.26], [-11.22, -4.85, 22.27], [-7.78, -7.5, 20.64], [-2.78, 3.12, 19.06], [-10.04, -4.36, 20.07], [-1.45, 1.01, 19.57]], "relaxed_positions_A": [[-8.27, -3.91, 7.02], [-8.28, -1.38, 7.02], [-9.66, -2.65, 8.99], [-5.52, -4.89, 9.26], [-8.28, -1.44, 11.04], [-9.66, -3.63, 11.34], [-5.51, -4.97, 13.08], [-8.26, -2.38, 13.42], [-9.64, -3.77, 15.11], [-5.46, -5.9, 15.49], [-8.27, -2.55, 17.25], [-9.45, -4.77, 17.61], [-5.51, -3.91, 7.02], [-5.52, -1.38, 7.02], [-6.9, -2.65, 8.99], [-6.9, -0.12, 9.26], [-5.52, -1.44, 11.04], [-6.9, -3.63, 11.34], [-6.9, -0.21, 13.1], [-5.52, -2.39, 13.44], [-6.89, -3.74, 15.13], [-6.91, -1.14, 15.56], [-5.49, -2.55, 17.2], [-6.81, -4.74, 17.52], [-6.89, 0.86, 7.02], [-2.76, -1.38, 7.02], [-4.14, -2.65, 8.99], [-4.14, -0.12, 9.26], [-2.76, -1.44, 11.04], [-4.14, -3.63, 11.34], [-4.15, -0.21, 13.07], [-2.77, -2.4, 13.42], [-4.13, -3.76, 15.18], [-4.15, -1.15, 15.48], [-2.77, -2.57, 17.3], [-4.16, -4.73, 18.01], [-4.13, 0.86, 7.02], [-4.14, 3.39, 7.02], [-5.52, 2.12, 8.99], [-1.38, -0.12, 9.26], [-4.14, 3.33, 11.04], [-5.52, 1.14, 11.34], [-1.38, -0.22, 13.06], [-4.16, 2.38, 13.43], [-5.53, 0.99, 15.15], [-1.4, -1.14, 15.51], [-4.13, 2.25, 17.07], [-5.57, 0.07, 17.77], [-1.37, 0.86, 7.02], [-9.66, -6.15, 7.02], [-2.76, 2.12, 8.99], [-11.04, -4.89, 9.26], [-9.66, -6.21, 11.04], [-2.76, 1.14, 11.34], [-11.03, -4.98, 13.06], [-9.65, -7.16, 13.39], [-2.76, 1.0, 15.08], [-11.0, -5.92, 15.46], [-9.64, -7.4, 17.16], [-2.85, 0.07, 17.58], [-11.03, -3.91, 7.02], [-6.9, -6.15, 7.02], [-8.28, -7.42, 8.99], [-8.28, -4.89, 9.26], [-6.9, -6.21, 11.04], [-8.28, -8.4, 11.34], [-8.27, -4.97, 13.06], [-6.87, -7.16, 13.42], [-8.28, -8.54, 15.08], [-8.25, -5.93, 15.41], [-6.9, -7.29, 17.04], [-12.25, -4.63, 17.6], [-3.15, -0.9, 28.93], [-7.29, 0.18, 28.74], [-5.6, 2.05, 28.6], [-5.32, -1.32, 27.87], [-6.23, 0.67, 26.28], [-1.9, -1.48, 26.04], [-4.28, -1.03, 25.44], [-4.14, 1.66, 25.0], [-5.04, -2.56, 23.42], [-4.8, 0.05, 22.87], [-7.23, 0.57, 22.68], [-3.02, -1.6, 21.8], [-4.08, 0.86, 20.23], [-4.21, -1.68, 19.24], [-5.38, 3.21, 19.06], [-6.71, 1.17, 20.06], [-7.29, -2.49, 28.93], [-7.29, -6.18, 28.74], [-5.6, -4.31, 28.6], [-9.46, -2.91, 27.87], [-6.23, -5.69, 26.28], [-6.05, -3.07, 26.04], [-8.42, -2.62, 25.44], [-4.14, -4.7, 25.0], [-9.15, -4.17, 23.48], [-8.97, -1.56, 22.99], [-7.22, -5.8, 22.65], [-7.01, -3.09, 21.96], [-8.15, -0.88, 20.64], [-7.6, -4.93, 20.1], [-6.73, -2.58, 19.32], [-9.92, -1.94, 19.14], [-11.43, -4.08, 28.93], [-3.15, 1.77, 28.74], [-9.74, -5.9, 28.6], [-1.18, 0.27, 27.87], [-2.09, 2.26, 26.28], [-10.19, -4.66, 26.04], [-8.42, -8.98, 25.44], [-8.28, -6.29, 25.0], [-1.04, -1.08, 23.34], [-9.03, -7.94, 22.98], [-3.15, 2.05, 22.46], [-11.22, -4.89, 22.33], [-7.8, -7.5, 20.69], [-2.77, 3.03, 19.04], [-10.08, -4.45, 20.12], [-1.44, 0.93, 19.63]], "largest_force_eV_per_A": 0.019}, "notes_on_the_results": {"warnings": ["The joined cell has rearranged, moving an atom of Ga in Ga by 1.8 Å, and another search could end elsewhere."]}, "run_times": ["structure search with the learned potential PET-MAD and D3 (120 atoms): 205 s on 16 vCPUs (AMD EPYC).", "r²SCAN+rVV10 relaxation of a slab in our DFT code, 3 runs (48 to 120 atoms): 62 to 377 s each on 16 vCPUs (AMD EPYC).", "r²SCAN+rVV10 single point of a slab in our DFT code, 3 runs (48 to 120 atoms): 68 to 287 s each on 16 vCPUs (AMD EPYC, Intel Xeon)."]}